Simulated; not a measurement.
{"formula": "Sc2CoPdC", "space_group": "P4/mmm", "property": "magnetocrystalline anisotropy and orbital moments", "method": {"name": "r²SCAN with spin–orbit coupling, in the projected form, by second variation, summed by tetrahedra", "program": "dft", "known_error": "On 20 ferromagnetic metals in our tests, given their measured structures and orders, it had the measured easy direction for 16 and the anisotropy constant within a factor of two for 10, but another order can reverse its sign. r²SCAN has no unique form for spins that can tilt. On 60 random magnets with small cells, in the DFT code but with smearing, older PAW data and coarser k-meshes, the spin–orbit part in its multicollinear form, which we trust less, differed from the projected form's by a median of 21%, and had the other sign for 6. In the projected form, second variation came within 10% of self-consistent runs for 56 of the 58 of those that had both."}, "notes": ["In the calculated order, spins are opposed in all of the Co–Co pairs at 3.57 Å and in none at 4.58 Å. The real crystal's pattern can be another.", "The anisotropy is for 0 K, and includes the dipolar energy. We haven't tested the orbital moments against measurements.", "The remaining notes are on the crystal's structure and ground state.", "r²SCAN puts the magnetic metals Cr, Fe and Co too low in energy beside many of their compounds, so one that has been made can seem unstable, most of all where that element is among its competing phases.", "r²SCAN can give a metal moments that are too large, or that the real one lacks, and can choose the wrong order."], "values": {"anisotropy_constant_MJ_per_m3": 0.12, "anisotropy_energy_meV_per_magnetic_atom": 0.055, "easy_axis": "c", "direction_is_clear_of_the_k_point_error": true, "orbital_moments_μB": {"spins along c": {"Co": 0.051}, "spins along a": {"Co": 0.042}}}, "structure": {"cell": {"a": 4.576, "c": 3.565}, "sites": [["Sc", "2e", 0, 0.5, 0.5], ["Co", "1a", 0, 0, 0], ["Pd", "1c", 0.5, 0.5, 0], ["C", "1b", 0, 0, 0.5]], "relaxed_in": "r²SCAN", "starting_structure": "a calculated one from the Alexandria database"}, "ground_state": {"method": "r²SCAN", "program": "dft", "energy_above_hull_meV_per_atom": 26, "magnetic_order": "antiferromagnetic"}, "notes_on_the_results": {"notes": ["Spin–orbit coupling is added to the collinear state by second variation. In r²SCAN the spin moments within atomic spheres are Co ±1.05 μB.", "The easy axis is c. Spins at right angles to it, along a, cost 0.055 meV per magnetic atom more, so K = 0.119 MJ/m³, to within about 0.014 from the k-points and how they are summed.", "In meV per magnetic atom, the energy along a less that along c is made of +0.048 from spin–orbit coupling in second variation with smearing, +0.012 from removing the smearing and −0.005 from the dipolar fields between the atoms (without a sample's shape). Half the change in each element's spin–orbit energy is Sc +0.002, Co +0.003, Pd +0.044, C −0.004. That splits what two elements cause together equally between them, and would add up to the first part if second order were exact.", "Orbital moments are means over a site's atoms, projected on orthogonalised (Löwdin) atomic orbitals, in second variation, and positive where parallel to the atom's spin.", "The dipolar part is summed over the spin density of the run without spin–orbit coupling. It leaves out each atom's field on itself, taking an atom to be all the points that lie nearest to it. With touching spheres as the atoms, it would be −0.007 meV per magnetic atom, in place of −0.005.", "In its projected form, r²SCAN sees the spin density only along the direction that is being tested, so a tilt of the spins away from that direction has no exchange field.", "The finest k-mesh has 2,048 points. The directions' energies are summed on it by tetrahedra, which have no smearing but converge more slowly with the k-mesh. The density, the spin and orbital moments and the elements' shares have a Gaussian smearing of 0.1 eV. The PAW data and the cutoff, of 561 eV, are the defaults of the DFT code."]}, "run_times": {"this_property": ["r²SCAN single point (10 atoms, 256 k-points, spin-polarised): 52 s on 4 vCPUs (Intel Xeon).", "NumPy and SciPy, dipolar sum over the spin density: 10 s on 4 vCPUs (Intel Xeon).", "r²SCAN single point with force-theorem magnetic anisotropy, continued from the converged state (10 atoms, 256 k-points, 2,048-point k-mesh for the non-self-consistent bands, spin-polarised): 5.5 min on 4 vCPUs (Intel Xeon).", "Together these used 26 vCPU-minutes."]}}